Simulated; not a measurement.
{"formula": "LaIrIn4", "space_group": "Pmma", "property": "orbital make-up of the electronic states", "method": {"name": "r²SCAN, with Löwdin's projections of the states", "program": "our DFT code", "known_error": "In our tests on 61 crystals, our DFT code and VASP agreed within 0.05 eV on a centre and 1 point on a share nine times in ten, but another choice of orbitals often changes a share by 10 to 60% of itself, and typically moves a centre by 0.1 eV, or by 0.3 for an early metal's d and 0.7 for a metal's p."}, "notes": ["Our DFT code projects the states on free atoms' orbitals, made orthogonal by Löwdin's method, and our own script averages over energy, so counts and shares are approximate.", "A shell's centre is the mean energy of the middle 80% of its filled states, over all its element's atoms, and its marks are the means around their 10% and 90% points. Its count includes its share of the bonds, so a formally empty shell has one too.", "Energies are from the Fermi level, and states are counted down to −12 eV, or −17 for La 5d, In 5s and In 5p. A shell may have gaps between its marks, so its centre is a mean and needn't be a level. Weight in a distant band can pull a mark far out, and the centre too.", "Densities of states are of both spins, and are converged to about 5%, except beside narrow peaks and in dips. Those at the Fermi level are averaged over about 0.1 eV, so beside a steep edge they take in its tail.", "The rest of the states lies in shells that aren't named, such as most elements' outer s, or in no orbital, as between the atoms. Most metals' empty p shells aren't projected on, so their neighbours' counts and shares take in part of that weight.", "The d shell of La is wide enough to take in part of the neighbours' states, so its weight in the filled states and at the Fermi level can be too high.", "The f shell of La is empty in the free atom, so its count is mixed in from other states, and its weight in the filled states and at the Fermi level depends much on the projection.", "These states are calculated without spin–orbit coupling, which would split In 5p and Ir 5d."], "caution": "The crystal's structure or ground state is in some doubt; see the notes after the results.", "structure": {"cell": {"a": 8.455, "b": 4.455, "c": 7.519}, "sites": [["La", "2e", 0.25, 0, 0.3901], ["Ir", "2e", 0.25, 0, 0.7943], ["In", "2a", 0, 0, 0], ["In", "2f", 0.25, 0.5, 0.0566], ["In", "4j", 0.0643, 0.5, 0.6866]], "relaxed_in": "r²SCAN", "starting_structure": "a calculated one from the Alexandria database"}, "values": {"filled_shells": {"La 5d": {"electrons_per_atom": 2.2, "centre_eV": -2.76, "lower_mark_eV": -6.5, "upper_mark_eV": -0.7}, "La 4f": {"electrons_per_atom": 0.2, "centre_eV": -1.79, "lower_mark_eV": -4.2, "upper_mark_eV": -0.5}, "Ir 5d": {"electrons_per_atom": 8.1, "centre_eV": -3.19, "lower_mark_eV": -4.9, "upper_mark_eV": -1.7}, "In 5s": {"electrons_per_atom": 1.0, "centre_eV": -6.35, "lower_mark_eV": -9.4, "upper_mark_eV": -2.9}, "In 5p": {"electrons_per_atom": 2.0, "centre_eV": -3.72, "lower_mark_eV": -8.0, "upper_mark_eV": -1.2}}, "states_at_the_fermi_level_per_eV_per_atom": 0.26, "mean_states_per_eV_per_atom_in_ranges_from_the_fermi_level": {"−1.5 to 0 eV": 0.32, "−0.3 to 0 eV": 0.12, "0 to 0.3 eV": 0.67, "0 to 1.5 eV": 0.83}, "shares_at_the_fermi_level_percent": {"La 5d": 33, "In 5p": 29, "In 5s": 14, "Ir 5d": 13, "La 4f": 7, "the rest": 5}, "states_at_the_fermi_level_per_eV_per_atom_of_its_element": {"La 5d": 0.52, "La 4f": 0.1, "Ir 5d": 0.21, "In 5s": 0.053, "In 5p": 0.11}}, "ground_state": {"method": "r²SCAN", "program": "our DFT code", "energy_above_hull_meV_per_atom": 30, "magnetic_order": "none"}, "notes_on_the_results": {"notes": ["Within 1.5 eV of the Fermi level the density of states, per eV and atom and averaged over about 0.1 eV, is highest (2.14) at the upper end of that range. Within 1.5 eV of the Fermi level it is lowest (0.11) at −0.20 eV.", "The remaining notes are on the crystal's structure and ground state.", "The crystal lies 30 meV per atom above another structure of this formula, one from Alexandria in space group Cmcm."]}, "run_times": {"this_property": ["Our DFT code, r²SCAN single point with density of states (12 atoms, 200 k-points, 1,080-point k-mesh for the density of states): 39 s on 16 vCPUs (AMD EPYC)."]}}